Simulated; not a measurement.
{"property": "capture of carriers at a defect's level", "host": "monoclinic HfO₂", "formula": "HfO2", "space_group": "P2_1/c", "defect": "C on a site of O next to an interstitial F", "symbol": "C_O–F_i", "level": "(+3/+2)", "lies_on": "site 2 of O's 2 kinds (3 Hf at a mean 2.08 Å in the crystal)", "method": "Every value is calculated by DFT, and not measured, in our plane-wave PAW DFT code. Each is under its method's name: the screened hybrid HSE06; DD-r²SCAN, which is r²SCAN with a share of 1/ε∞ = 0.22 of unscreened exact exchange; the middle-range hybrid HISS; or plain r²SCAN, whose gap is too narrow. The cell has 144 sites, on r²SCAN's lattice, with one mean-value k-point and smooth cutoffs centred on 510 eV (HSE06 and HISS) and 570 eV (DD-r²SCAN and r²SCAN). Each charge's start came from a search of many sites, shapes and spins in r²SCAN and HSE06, on an earlier build. HSE06 relaxed those starts. To find two states that a downhill path joins, one charge's structure is then given the other charge and relaxed. Each method relaxed both states at those spins, and followed each along the line through the minima, with closed shells kept unpolarised. Lower electronic states were searched for at both minima's structures, and not at the other points. The points take a looser SCF tolerance than the default, which moved a test's energy by under 0.2 meV. Where the carrier leaves its orbital on the defect, the difference of the two curves is extended as a straight line. Levels have Kumagai and Oba's correction (Phys. Rev. B 89, 195205), and count from that method's own band edges. The ions beyond the cell are added, as a second vibration that a point charge displaces, to the relaxation energies, Huang–Rhys factors, light, barriers and cross-sections. Cross-sections follow Alkauskas, Yan and Van de Walle (Phys. Rev. B 90, 075202), on each method's anharmonic curves. All take HSE06's electron–phonon coupling with the bands within 26 meV of the edge, uncorrected for the cell's charge, and a point charge's Sommerfeld factor at HSE06's harmonic mean mass. That analysis is by our own code. There is no spin–orbit coupling, dispersion term, vibrational entropy or narrowing of the gap by vibrations.", "lab_check": {"result": "This kind missed most of the marks that were set before it was compared with measurements. Only its levels passed. The figures are HSE06's, mostly for Si, Ge and GaN, and no gate oxide or silicon nitride was checked.", "levels": "Passed in HSE06 and DD-r²SCAN, and missed in the other two. 55 of 57 were found, and missed by 0.13 eV on average (10% of the gap), and by up to 0.67. DD-r²SCAN's missed by 0.13, HISS's by 0.18 and r²SCAN's by 0.28. Differences within a host missed by 0.14 eV, which is 90% of their mean size, though those over 0.2 eV had the right sign in 93% of pairs. The only three in oxides (Ga₂O₃ and ZnO) were all about 0.4 eV too shallow (34 to 71% of their depth). HSE06's gaps of GaN and AlN are 8% too narrow, and the other hybrids' 5 to 16% too wide. Oxides' gaps may be further off.", "relaxation_energies": "Missed. 20 were too large by 0.17 eV on average (53% of the measured mean), as an offset and not a factor, and the other hybrids' were larger still. In GaN about 0.07 eV of that comes from how the measured ones are defined. Changes within a host were good to 28%, and those over 0.1 eV had the right sign in 96% of pairs. Ten phonon energies were 37% too low, largely as they leave out the ions beyond the cell.", "light": "Missed. All 16 energies were too low, by 0.45 eV on average (17%; DD-r²SCAN's missed by 12% and HISS's by 11%) and by up to 1.3 in ZnO, though changes over 0.2 eV within a host all had the right sign. Ten widths in GaN were within 11% on average, but their order was unreliable.", "cross_sections": "Missed badly. 30 of 44 got a value. The 16 that release under three times their relaxation energy were off by a median factor of 10, and by up to 10⁵. The other 14 were off by a median factor of about 6,000, and by up to 10¹⁰ or more, nearly all too low, as were all 7 at attractive centres.", "barriers": "Missed. The cross-sections' own had a value for only 11, which missed by 0.02 eV on average, or as much as their size. Of the 16 classical barriers on the curves, 8 were under 0.1 eV, and the rest were 0.12 to 2.3 eV. So a high barrier or a small cross-section here doesn't show that the real capture is slow."}, "known_error": "A random sample, of 69 levels of 25 defects, was repeated in HSE06 in a cell about twice as large, at one k-point. In gaps over 2 eV the levels moved by 0.3% of the gap on average, the relaxation energies by 1.5% of their mean and the barriers by 5% of theirs. In narrower gaps those were 1.3%, 7% and 27%, the last mostly in a few cases. Cross-sections typically moved under twofold, but at worst by over 10⁵ (in Ge). By the later, fuller set of those repeats, about one in nine distances between the minima, and one in seven Huang–Rhys factors, moved by 10% or more. Searching 26 crossings in all coordinates changed their barriers by about 20% of their mean, and lowered 5 by over 0.1 eV. In a small cell, VASP's HSE06 repeated 172 sums of the two relaxation energies to 0.3% of their mean in the wider gaps, and to 0.5% in the narrower. In one more it ended in another electronic state, and was 55% higher. A barrier that rests on an extended curve is rough. Searching 61 defects again, with three times the random moves, found a lower state at 7 of their 183 stable charges (4%).", "definitions": "Q is the mass-weighted distance along the straight line from the higher charge's minimum (x = 0) to the lower's (x = 1). A charge's relaxation energy is its energy at the other's structure above its own minimum. Its phonon energy is from the cell's curvature along Q about that minimum, and its Huang–Rhys factor counts the phonons in its relaxation. A barrier on the curves is the least classical energy at which the two states meet, with the carrier at its band's edge. Tunnelling or a crossing off the line can make a real activation energy far lower, and a repulsive centre's field adds to it. Marcus's is (released − λ)²/4λ, for the mean relaxation energy λ, where the two are within twofold. A capture is inverted if it releases more than the final charge's relaxation energy. Light's energies are vertical ones, between the level and that band's edge. They're given where they lie in the gap and both charges keep the carrier on the defect, and don't show that it glows. A width is at half height, for a Gaussian. It takes one vibration along the line for all those in the cell, and so is narrower than they would give wherever soft and stiff ones both take part. A cross-section is for direct capture by many phonons alone, into one final structure, and is the coefficient over √(3kT/m), with the density-of-states mass. It leaves out capture through excited or hydrogen-like states, other vibrations, Auger capture and light, so a real one can be far larger. The carrier is taken to be in its band, though many oxides trap holes by themselves. A host's atom between the sites, with an empty site beside it, has sometimes just swung aside by about 1 Å, with its bonds whole. A small v is a vacancy.", "notes_with_values_in_HSE06_unless_they_name_another_method": ["In this host HSE06 traps a hole with no defect, about 0.11 eV from its band's edge. So a defect binds one only by as much as its level is deeper than that.", "Some of these results are doubtful; see the notes after them."], "band_gap_eV": {"HSE06": 5.72, "DD-r²SCAN": 6.58, "HISS": 6.58, "r²SCAN": 4.59}, "level_above_valence_band_eV": {"HSE06": 2.89, "DD-r²SCAN": 3.23, "HISS": 3.43, "r²SCAN": 2.03}, "distance_between_the_minima_u½Å": {"HSE06": 4.27, "DD-r²SCAN": 4.18, "HISS": 4.24, "r²SCAN": 4.12}, "longest_move_of_an_atom_Å": {"HSE06": 0.49, "DD-r²SCAN": 0.47, "HISS": 0.47, "r²SCAN": 0.48}, "part_of_each_relaxation_energy_from_ions_beyond_the_cell_eV": 0.28, "states": [{"charge": 3, "net_spin_μB": 0, "structure_in_HSE06": "One F lies 0.75 Å from a 3-fold site of O, with 3 Hf at 2.13 to 2.33 Å, 5 O at 2.46 to 2.67 Å and 1 C at 2.50 Å. One C lies between the sites, with 2 O at 1.28 to 1.32 Å and 3 Hf at 2.21 to 2.79 Å. Those two atoms are 2.50 Å apart.", "relaxation_energy_eV": {"HSE06": 1.55, "DD-r²SCAN": 1.61, "HISS": 1.68, "r²SCAN": 1.43}, "phonon_energy_meV": {"HSE06": 24, "DD-r²SCAN": 25, "HISS": 25, "r²SCAN": 24}, "Huang_Rhys_factor": {"HSE06": 56.0, "DD-r²SCAN": 56.0, "HISS": 59.0, "r²SCAN": 51.0}}, {"charge": 2, "net_spin_μB": 1, "structure_in_HSE06": "One F lies 0.92 Å from a 3-fold site of O, with 3 Hf at 2.13 to 2.41 Å, 5 O at 2.41 to 2.76 Å and 1 C at 2.54 Å. One C lies between the sites, with 2 O at 1.39 to 1.42 Å and 3 Hf at 2.27 to 2.78 Å. Those two atoms are 2.54 Å apart.", "relaxation_energy_eV": {"HSE06": 1.68, "DD-r²SCAN": 1.75, "HISS": 1.8, "r²SCAN": 1.59}, "phonon_energy_meV": {"HSE06": 28, "DD-r²SCAN": 29, "HISS": 29, "r²SCAN": 28}, "Huang_Rhys_factor": {"HSE06": 53.0, "DD-r²SCAN": 54.0, "HISS": 55.0, "r²SCAN": 50.0}}], "electron_capture": {"reaction": "C_O–F_i(+3) + e⁻ → C_O–F_i(+2)", "centre": "attractive", "energy_released_eV": {"HSE06": 2.83, "DD-r²SCAN": 3.35, "HISS": 3.14, "r²SCAN": 2.56}, "barrier_rests_on_an_extended_curve_in": "HSE06, DD-r²SCAN and HISS", "Marcus's_barrier_eV": {"HSE06": 0.23, "DD-r²SCAN": 0.41, "HISS": 0.28, "r²SCAN": 0.18}, "emitted_light_eV": {"HSE06": 1.15, "DD-r²SCAN": 1.6, "HISS": 1.34, "r²SCAN": 0.97}, "its_width_at_0_K_eV": {"HSE06": 0.53, "DD-r²SCAN": 0.55, "HISS": 0.56, "r²SCAN": 0.52}, "absorbed_light_that_frees_the_carrier_eV": {"HSE06": 4.38, "DD-r²SCAN": 4.96, "HISS": 4.82, "r²SCAN": 3.99}, "doubts_on_the_cross_section": "An attractive centre often captures much faster through its hydrogen-like states.", "direct_multiphonon_cross_section_at_300_K_cm²": {"HSE06": 1.7e-16, "DD-r²SCAN": 5.8e-19, "HISS": 3.2e-17, "r²SCAN": 9.6e-16}, "its_range_among_the_hybrids_in_decades": 2.5, "in_HSE06": {"coupling_eV_per_u½Å": 0.014, "coupling_taken_at": "C_O–F_i(+2)", "Sommerfeld_factor_at_300_K": 31.0, "coefficient_at_300_K_cm³_per_s": 1.5e-09, "cross_section_cm²": {"150 K": 5.7e-17, "450 K": 4.6e-16}, "its_activation_energy_near_300_K_eV": 0.06}}, "hole_capture": {"reaction": "C_O–F_i(+2) + h⁺ → C_O–F_i(+3)", "centre": "repulsive", "energy_released_eV": {"HSE06": 2.89, "DD-r²SCAN": 3.23, "HISS": 3.43, "r²SCAN": 2.03}, "barrier_on_the_curves_eV": {"r²SCAN": 0.09}, "Marcus's_barrier_eV": {"HSE06": 0.25, "DD-r²SCAN": 0.36, "HISS": 0.41, "r²SCAN": 0.04}, "emitted_light_eV": {"HSE06": 1.34, "DD-r²SCAN": 1.62, "HISS": 1.75, "r²SCAN": 0.59}, "its_width_at_0_K_eV": {"HSE06": 0.53, "DD-r²SCAN": 0.54, "HISS": 0.56}, "absorbed_light_that_frees_the_carrier_eV": {"HSE06": 4.57, "DD-r²SCAN": 4.98, "HISS": 5.24, "r²SCAN": 3.61}, "doubts_on_the_cross_section": "With the coupling at C_O–F_i(+2) instead, HSE06 gives 5e-24 cm². A point charge overstates the repulsion of so heavy or weakly screened a carrier.", "direct_multiphonon_cross_section_at_300_K_cm²": {"HSE06": 1.4e-22, "DD-r²SCAN": 3.5e-24, "HISS": "under 1e-24", "r²SCAN": 2.6e-19}, "in_HSE06": {"coupling_eV_per_u½Å": 0.075, "coupling_taken_at": "C_O–F_i(+3)", "Sommerfeld_factor_at_300_K": 6.9e-06, "coefficient_at_300_K_cm³_per_s": 9.4e-16, "cross_section_cm²": {"150 K": "under 1e-24", "450 K": 4.7e-21}, "its_activation_energy_near_300_K_eV": 0.22}}, "agreement_between_methods": {"the_level_lies": {"in the gap's upper half": "HSE06 and HISS", "in the gap's lower half": "DD-r²SCAN and r²SCAN"}, "the_lower_barrier_on_the_curves_is": {"the electron's": "HSE06 and HISS", "neither, within 0.05 eV or both too high": "DD-r²SCAN", "the hole's": "r²SCAN"}, "the_electron's_capture_is": {"inverted": "HSE06, DD-r²SCAN, HISS and r²SCAN"}, "the_hole's_capture_is": {"inverted": "HSE06, DD-r²SCAN, HISS and r²SCAN"}, "range_of_λ_among_the_hybrids_as_percent_of_its_mean": 8}, "atoms_in_HSE06": {"orbital_that_takes_the_carrier": "By Löwdin's projections at x = 0.4 and one k-point, which can make like atoms differ, it has 47% on C1 (mostly p), 10% on O1 (mostly p), 9% on Hf2 (mostly d) and 7% on O2 (mostly p), and 2% on the half of the atoms that is furthest from the defect.", "bonds_and_near_distances_that_change_most_Å_from_+3_to_+2": ["Hf2–O1 2.588 → 2.272", "O2–Hf5 2.529 → 2.336", "O1–C1 1.276 → 1.391", "O2–C1 1.318 → 1.422", "Hf3–F1 2.329 → 2.408", "Hf2–O7 2.046 → 2.118"], "columns": "atom | place at x = 0, in Å from the defect's middle | move to x = 1, in Å | moments at x = 0 and 1, in μB | Bader charges likewise", "nearest_atoms": ["C1 | -0.19 -1.19 0.34 | -0.31 0.30 0.22 | 0.00 0.48 | 1.20 0.53", "F1 | 0.19 1.19 -0.34 | 0.08 0.15 -0.05 | 0.00 0.01 | -0.82 -0.82", "O1 | 0.29 -2.25 0.88 | -0.01 0.26 0.03 | 0.00 0.10 | -1.33 -1.30", "O2 | -1.32 -1.39 -0.31 | -0.18 0.02 -0.02 | 0.00 0.08 | -1.35 -1.32", "Hf1 | -1.34 2.22 0.74 | 0.03 -0.02 0.01 | 0.00 0.01 | 2.80 2.80", "Hf2 | 1.83 -0.30 0.16 | -0.15 -0.06 0.03 | 0.00 0.10 | 2.71 2.70", "O3 | 0.91 -1.01 -1.65 | -0.03 -0.02 -0.01 | 0.00 0.02 | -1.33 -1.36", "Hf3 | -0.84 0.04 -2.08 | -0.01 -0.04 0.03 | 0.00 0.02 | 2.77 2.76", "O4 | 0.35 1.45 -2.78 | 0.00 -0.04 -0.02 | 0.00 0.00 | -1.33 -1.33", "O5 | -2.29 1.03 -0.91 | 0.01 0.03 0.00 | 0.00 0.00 | -1.41 -1.41", "O6 | 0.35 3.32 1.05 | -0.01 0.03 0.03 | 0.00 0.00 | -1.34 -1.34", "Hf4 | -1.51 -3.35 0.81 | 0.09 0.09 -0.03 | 0.00 0.02 | 2.73 2.74", "O7 | 2.74 1.12 -1.00 | -0.01 -0.05 0.02 | 0.00 0.00 | -1.38 -1.39", "O8 | -2.42 -1.61 1.92 | -0.05 0.00 0.05 | 0.00 0.03 | -1.41 -1.40", "Hf5 | -3.58 -0.45 0.34 | 0.03 -0.02 0.00 | 0.00 0.01 | 2.76 2.77"]}, "curves_in_HSE06": {"columns": "x | Q in u½Å | the cell's energy in eV above its own minimum, of C_O–F_i(+3) | of C_O–F_i(+2). Brackets mark a point that the curve leaves out, as one charge's electrons are changing their state there or before it, and a dash one that wasn't obtained.", "points": ["-1.35 | -5.76 | 2.625 | –", "-1.02 | -4.35 | 1.423 | –", "-0.68 | -2.92 | 0.614 | (3.008)", "-0.34 | -1.43 | 0.143 | 2.218", "0.00 | 0.00 | 0.000 | 1.394", "0.20 | 0.85 | 0.050 | 0.943", "0.40 | 1.71 | 0.201 | 0.556", "0.60 | 2.56 | 0.452 | 0.257", "0.80 | 3.41 | 0.806 | 0.067", "1.00 | 4.27 | 1.265 | 0.000", "1.29 | 5.52 | 2.129 | 0.152", "1.58 | 6.73 | 3.193 | 0.613", "1.86 | 7.94 | 4.493 | 1.414", "2.15 | 9.17 | (6.081) | 2.617"]}, "host_crystal": {"primitive_cell_Å": ["5.1136 0.0000 -0.0068", "0.0000 5.1816 0.0000", "-0.8647 0.0000 5.2237"], "supercell_matrix": [[-1, 2, -1], [1, 2, 1], [2, -1, -1]], "nearest_image_Å": 12.4, "means_over_directions_in_r²SCAN": {"optical_permittivity": 4.55, "static_permittivity": 17.6, "mean_longitudinal_optical_phonon_meV": 83}, "masses_of_one_band_and_valley_in_HSE06": {"electron": {"density_of_states": 1.6, "harmonic_mean": 1.3}, "hole": {"density_of_states": 3.1, "harmonic_mean": 2.7}}}, "notes_on_the_results": {"notes_with_values_in_HSE06_unless_they_name_another_method": ["In C_O–F_i(+3), C has left its site.", "The search for starts, in HSE06 or r²SCAN, met a state well under its own lowest C_O–F_i(+3), at this charge or another, in which the host had rearranged further or another defect had formed. That state wasn't taken as a start.", "This C_O–F_i(+2) lies 1.24 eV above the lowest that was found at that charge, which is no longer the defect as it's named. The level between the two charges' lowest states is at 1.65 eV from the valence band's edge.", "In C_O–F_i(+2), C has left its site.", "C_O–F_i(+2) is never the lowest charge among the forms that keep its name (a negative U), by at least 0.01 eV: +3 and +1 are equal at 2.88 eV from the valence band's edge.", "The search for starts, in HSE06 or r²SCAN, met a state well under its own lowest C_O–F_i(+2), at this charge or another, in which the host had rearranged further or another defect had formed. That state wasn't taken as a start."]}, "run_times": ["HSE06 relaxation and search for lower electronic states in our DFT code, 3 runs (145 atoms): 32 to 39 s each on one H100.", "HSE06 in our DFT code: both charges' relaxations, the points of both curves, and the searches for lower electronic states (145 atoms): 258 s on one H100.", "HSE06 relaxation of the perfect supercell, and band edges in the primitive cell, in our DFT code (144 atoms): 19 s on one H200.", "HSE06 electron–phonon couplings with the band edges in our DFT code (145 atoms): 163 s on one H100.", "DD-r²SCAN in our DFT code: both charges' relaxations, the points of both curves, and the searches for lower electronic states (145 atoms): 299 s on one H100.", "DD-r²SCAN relaxation of the perfect supercell, and band edges in the primitive cell, in our DFT code (144 atoms): 26 s on one H200.", "HISS in our DFT code: both charges' relaxations, the points of both curves, and the searches for lower electronic states (145 atoms): 283 s on one H100.", "HISS relaxation of the perfect supercell, and band edges in the primitive cell, in our DFT code (144 atoms): 49 s on one H200.", "r²SCAN in our DFT code: both charges' relaxations, the points of both curves, and the searches for lower electronic states (145 atoms): 1,680 s on 32 vCPUs (AMD EPYC 9755).", "r²SCAN relaxation of the perfect supercell, and band edges in the primitive cell, in our DFT code (144 atoms): 21 s on 32 vCPUs (AMD EPYC)."]}